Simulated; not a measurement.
{"formula": "Pb3CuGe5O14", "space_group": "C2/c", "property": "magnetic ground state among collinear orders", "method": {"name": "r²SCAN", "program": "dft", "known_error": "On insulators without a U in our tests, it told rightly whether a magnet has a net moment or is an antiferromagnet in 124 of 135, missed measured ordered moments by 0.4 μB on average, and gave an order to 9 of 22 that really have none. Its competing phases and elements may have used any of our builds. Put on one zero, their energies agreed within 0.13 meV per atom in nine of ten, but about one magnetic run in fifty ended in another state."}, "notes": ["The moments are spins alone, and a site's is that within a sphere whose radius is about 0.4 of its atom's shortest bond.", "A label such as O2 counts that element's sites, in the structure's order.", "The values with spin–orbit coupling rest on a further run, with no atom moved and the spins started along c. All the others leave it out.", "r²SCAN binds monovalent Cu in oxides too weakly against divalent Cu and the metal, by about 0.1 eV for each Cu atom in our test against measurement. So it makes Cu₂O unstable against CuO and Cu, though the real one is stable."], "caution": "Some of these results are doubtful; see the notes after them.", "values": {"magnetic_order": "ferromagnetic", "kind_of_order_is_decided_in_this_method": false, "net_moment_μB_per_formula_unit": 1.0, "magnetisation_T": 0.037, "site_moments_μB": {"Cu": 0.68, "O2": 0.07, "O3": 0.07}, "with_spin_orbit": {"sizes_of_spin_moments_μB": {"Cu": 0.68}, "net_spin_moment_μB_per_formula_unit": 1.0}, "without_it_on_the_same_k_points": {"sizes_of_spin_moments_μB": {"Cu": 0.68}, "net_spin_moment_μB_per_formula_unit": 1.0}, "list_of_orders": [{"order": "spins opposed in none of the Cu–Cu pairs at 5.21 Å, none at 8.17 Å and all at 8.49 Å", "energy_meV_per_magnetic_atom": 0.0}, {"order": "parallel spins", "energy_meV_per_magnetic_atom": 0}, {"order": "spins opposed in none of the Cu–Cu pairs at 5.21 Å, all at 8.17 Å and half at 8.49 Å", "energy_meV_per_magnetic_atom": 0.0}, {"order": "spins opposed in half of the Cu–Cu pairs at 5.21 Å, none at 8.17 Å and half at 8.49 Å", "energy_meV_per_magnetic_atom": 0.0}, {"order": "spins opposed in all of the Cu–Cu pairs at 5.21 Å, all at 8.17 Å and half at 8.49 Å", "energy_meV_per_magnetic_atom": 0.1}]}, "structure": {"cell": {"a": 18.002, "b": 8.168, "c": 10.423, "beta": 124.29}, "sites": [["Pb", "4e", 0, 0.3512, 0.25], ["Pb", "8f", 0.1861, 0.0316, 0.4381], ["Cu", "4a", 0, 0, 0], ["Ge", "4e", 0, 0.7856, 0.25], ["Ge", "8f", 0.1237, 0.2948, 0.6537], ["Ge", "8f", 0.1623, 0.3182, 0.1326], ["O", "8f", 0.0548, 0.3806, 0.7056], ["O", "8f", 0.0637, 0.0654, 0.7133], ["O", "8f", 0.0767, 0.1707, 0.4872], ["O", "8f", 0.0977, 0.1966, 0.9677], ["O", "8f", 0.1505, 0.2725, 0.2814], ["O", "8f", 0.153, 0.4706, 0.5861], ["O", "8f", 0.2267, 0.2228, 0.8178]], "relaxed_in": "r²SCAN", "starting_structure": "a calculated one from the Materials Project"}, "ground_state": {"method": "r²SCAN", "program": "dft", "energy_above_hull_meV_per_atom": 4}, "notes_on_the_results": {"notes": ["By their coarse meshes of k-points, the list's energies can be several meV off.", "The lowest orders that were compared lie within 1 meV per magnetic atom of each other, so in this method the crystal would order only below about 10 K, if at all, unless other pairs of spins couple more strongly.", "The magnetic order is undecided, since the lowest states are too close to rank with confidence. One of them has opposed spins and no net moment, and the values are for another.", "This is the lowest state found from nine collinear starts. The list's distances and energies, per Cu, are from rougher runs with fewer k-points, on the structure relaxed from parallel spins. In the rougher runs, an opposed order at +0.1 meV per Cu has a gap in r²SCAN that is 0.07 eV wider than parallel spins'. The list leaves out further states, from +0.1 up.", "Without a U, the gap in r²SCAN of a compound with moments on an open d shell can be several times too narrow."]}}